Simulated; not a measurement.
{"formula": "Co2NpBr8", "space_group": "C2/m", "property": "refractive index and optical absorption", "method": {"name": "r²SCAN+U+rVV10 by independent particles, moved to HSE06's gap, without excitons, local fields, phonons or spin–orbit coupling", "program": "dft", "known_error": "We have no test on magnets, and in our tests on 54 other crystals with direct gaps over 1.2 eV, it missed the refractive index measured below the gap by 3% on average."}, "notes": ["Spin–orbit coupling, which is left out, splits a partly filled f shell, and may change the gap and this spectrum markedly.", "The onsets share the error of HSE06's gap. We have no test on such magnets, and in our tests on four magnetic dioxides of actinides HSE06 missed the measured gap by 0.3 eV on average.", "The remaining notes are on the crystal's structure and ground state.", "A partly filled 5f shell has several states in r²SCAN, and a calculation can end in one that is up to 0.1 eV per atom above the lowest, with another gap and another ranking of the magnetic orders.", "The ground state's moments on neptunium are the spins alone, without the orbital moments that spin–orbit coupling brings. The real moments on neptunium, and their order, may be quite different, or they may vanish.", "r²SCAN puts the filled 5f levels of neptunium too high and the empty ones too low, so the real gap may be much wider than r²SCAN's, as it was by 1.5 to 2 eV in our tests of three dioxides.", "r²SCAN+U+rVV10 can choose the wrong magnetic order, or give one to a crystal that really has none."], "caution": "The crystal's structure or ground state is in some doubt; see the notes after the results.", "structure": {"cell": {"a": 13.621, "b": 7.82, "c": 6.473, "beta": 93.25}, "sites": [["Co", "4i", 0.178, 0, 0.621], ["Np", "2a", 0, 0, 0], ["Br", "4i", 0.1756, 0, 0.2421], ["Br", "4i", 0.3424, 0, 0.7295], ["Br", "8j", 0.0829, 0.2422, 0.7491]], "relaxed_in": "r²SCAN+U+rVV10 (U = 2.3 eV on Co)", "starting_structure": "a calculated one from the Alexandria database"}, "values": {"refractive_index_at_long_wavelengths": 2.02, "electronic_permittivity": 4.07, "refractive_index_at_589_nm": 2.31, "refractive_index_at_589_nm_by_polarisation": {"along b": 2.14, "at 45° from a": 2.32, "at 42° from c": 2.45}, "birefringence_at_long_wavelengths": 0.127, "birefringence_at_589_nm": 0.311, "abbe_number": null, "onset_of_direct_absorption_at_1_per_μm_eV": 2.08, "onset_above_band_gap_eV": 0.17, "onset_of_direct_absorption_at_10_per_μm_eV": 2.28, "direct_absorption_at_589_nm_per_μm": 1.2, "efficiency_of_an_ideal_solar_cell_0.5_μm_thick_by_direct_absorption_percent": 19.5}, "ground_state": {"method": "r²SCAN+U+rVV10", "program": "dft", "energy_above_hull_meV_per_atom": 88, "magnetic_order": "ferrimagnetic"}, "notes_on_the_results": {"notes": ["Every transition is moved up by 0.91 eV, which makes the least direct gap 1.92 eV, as in HSE06. That is also its band gap, to within 0.02 eV.", "The transition across r²SCAN+U+rVV10's least direct gap is forbidden or nearly so: its Kane energy 2|p|²/m is under 0.01 eV. The first transition at that point whose mean Kane energy is 1 eV or more lies 2.88 eV higher.", "Some polarisation reaches 1 per μm at 2.01 eV, and at 2.14 eV all of them do, a spread of 0.13 eV. The first polarisation lies nearly perpendicular to the ac plane and the last at 11° from b, 16° apart.", "Up to 9 eV, the mean ε₂, smoothed by 0.1 eV, has peaks of 1.8 at 2.3 eV, 1.9 at 4.0 eV, 3.0 at 5.5 eV and 2.8 at 7.1 eV.", "Light of 589 nm lies above the direct gap, so the index there is the real part of a complex one, which we haven't tested and which can change fast with the wavelength. The mean index doesn't rise from 656 nm to 486, where it is 2.18 and 1.89, so it has no Abbe number.", "Sunlight (AM1.5G) offers 16.9 mA/cm² above the band gap of 1.90 eV, of which a film 500 nm thick on a mirror, with no reflection at its front, absorbs 13.3. With only the radiative loss of a perfect absorber with that gap, a film's efficiency would be 19.5%.", "In a magnet one shift for all transitions is crude, and those within an ion's own shell, which colour many such crystals, are missing. Its magnetic order, with its orbitals, has less symmetry than the given structure, and so adds to any difference between polarisations. Domains, or warmth, would average that part out. Local fields would lower the index and the absorption most for light polarised perpendicular to its chains. With Np, spin–orbit coupling could lower the edge by anything from almost nothing to about 1.2 eV, and no value from this spectrum is corrected for that. If p, d or f levels of Np form a band edge, spin–orbit coupling mixes them, which can brighten a weak or forbidden transition, though not one that parity forbids, and can shrink the spread between polarisations. r²SCAN+U+rVV10 misplaces the f levels of Np, so the transitions from or to them are unreliable.", "The remaining notes are on the crystal's structure and ground state.", "The crystal's relaxation moved far from the starting structure."]}, "run_times": {"this_property": ["HSE06 single point with band energies, with its SCF unconverged (22 atoms, 12 k-points, bands at 8 k-points, spin-polarised): 1.9 min on 32 vCPUs (Intel Xeon).", "HSE06 single point with band energies, 2 runs (22 atoms, 12 k-points, bands at 8 k-points, spin-polarised): 13 to 23 min each on 32 vCPUs (Intel Xeon).", "PBEsol+U single point, 2 runs (22 atoms, 6 k-points, spin-polarised): 36 s to 6.7 min each on 4 vCPUs (Intel Xeon).", "PBEsol+U search for the lowest filling of the orbitals (22 atoms, 6 k-points, spin-polarised, light settings): 5.8 min on 4 vCPUs (Intel Xeon).", "r²SCAN+U+rVV10 single point with independent-particle optics, 2 runs (22 atoms, 64 k-points, spin-polarised): 7.3 min (1 k-point for the optics, 80 empty bands) and 73 min (164 empty bands, k·p interpolation between the k-points) on 16 vCPUs (Intel Xeon).", "Together these used 43 vCPU-hours."]}}